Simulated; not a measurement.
{"formula": "V3W(PO4)6", "space_group": "P1", "property": "infrared spectrum", "method": {"name": "r²SCAN+U (U = 1 eV on V and 3 eV on W), from the harmonic vibrations at Γ and the Born charges, with those charges from Berry phases, and with the electronic permittivity in HSE06", "program": "dft", "known_error": "In our tests of r²SCAN on 200 measured infrared and Raman lines of 41 crystals, half of the frequencies were within 1.6% and nine in ten within 7%, soft ones worst, but no intensity was compared with a measurement; none of those tests was on a magnet."}, "notes": ["In our tests HSE06's electronic permittivity was 5% below the measured one in MnO, and 7 to 25% below PBEsol+U's in four oxides.", "By symmetry, the optical modes are 99A, seen in both Raman and infrared spectra.", "Only a few kinds of bond are examined in naming a mode's motion, so it may also stretch others.", "The lines are at their harmonic, transverse frequencies. Stability away from Γ wasn't calculated. Intensities are areas, averaged over directions and for a mole of the formula as it's written. A relative one has the largest as 100. Only the main shares of the kinetic energy are given.", "The values leave out spin–orbit coupling.", "The remaining notes are on the crystal's structure and ground state.", "r²SCAN+U can choose the wrong magnetic order, or give one to a crystal that really has none.", "A U can give moments to a compound with one d electron that really has none, as it does the metal SrVO₃, and VO₂, whose ions really pair.", "With a U, an order of the d orbitals can distort a crystal far more than it really does."], "caution": "Some of these results are doubtful; see the notes after them.", "values": {"infrared_active_lines": 99, "strongest_line_cm-1": 876, "its_intensity_km_per_mol": 5131, "total_intensity_km_per_mol": 61493, "highest_polar_longitudinal_frequency_cm-1": 1268, "lines": [{"frequency_cm-1": 50, "symmetry": "A", "relative_intensity": 0, "raman_active": true, "kinetic_energy": "O 90%", "motion": "turns PO₄ groups"}, {"frequency_cm-1": 55, "symmetry": "A", "relative_intensity": 0, "raman_active": true, "kinetic_energy": "O 89%", "motion": "turns PO₄ groups"}, {"frequency_cm-1": 110, "symmetry": "A", "relative_intensity": 0, "raman_active": true, "kinetic_energy": "O 89%", "motion": "turns PO₄ groups"}, {"frequency_cm-1": 116, "symmetry": "A", "relative_intensity": 0, "raman_active": true, "kinetic_energy": "O 81%", "motion": "turns PO₄ groups"}, {"frequency_cm-1": 122, "symmetry": "A", "relative_intensity": 0, "raman_active": true, "kinetic_energy": "O 83%", "motion": "turns PO₄ groups"}, {"frequency_cm-1": 133, "symmetry": "A", "relative_intensity": 0, "raman_active": true, "kinetic_energy": "O 58%, W 24%"}, {"frequency_cm-1": 134, "symmetry": "A", "relative_intensity": 0, "raman_active": true, "kinetic_energy": "O 74%"}, {"frequency_cm-1": 142, "symmetry": "A", "relative_intensity": 0, "raman_active": true, "kinetic_energy": "O 71%"}, {"frequency_cm-1": 148, "symmetry": "A", "relative_intensity": 1, "raman_active": true, "kinetic_energy": "O 67%"}, {"frequency_cm-1": 149, "symmetry": "A", "relative_intensity": 1, "raman_active": true, "kinetic_energy": "O 54%, W 20%, P 19%"}, {"frequency_cm-1": 159, "symmetry": "A", "relative_intensity": 1, "raman_active": true, "kinetic_energy": "O 69%, P 22%", "motion": "shifts PO₄ groups"}, {"frequency_cm-1": 161, "symmetry": "A", "relative_intensity": 2, "raman_active": true, "kinetic_energy": "O 55%, W 18%"}, {"frequency_cm-1": 168, "symmetry": "A", "relative_intensity": 1, "raman_active": true, "kinetic_energy": "O 59%, P 18%"}, {"frequency_cm-1": 177, "symmetry": "A", "relative_intensity": 0, "raman_active": true, "kinetic_energy": "O 56%, V 24%"}, {"frequency_cm-1": 181, "symmetry": "A", "relative_intensity": 3, "raman_active": true, "kinetic_energy": "O 48%, P 27%, V 24%", "motion": "shifts PO₄ groups"}, {"frequency_cm-1": 183, "symmetry": "A", "relative_intensity": 0, "raman_active": true, "kinetic_energy": "O 74%"}, {"frequency_cm-1": 196, "symmetry": "A", "relative_intensity": 0, "raman_active": true, "kinetic_energy": "O 45%, V 29%, P 23%"}, {"frequency_cm-1": 199, "symmetry": "A", "relative_intensity": 1, "raman_active": true, "kinetic_energy": "O 52%, V 27%, P 20%"}, {"frequency_cm-1": 211, "symmetry": "A", "relative_intensity": 2, "raman_active": true, "kinetic_energy": "O 83%", "motion": "turns PO₄ groups"}, {"frequency_cm-1": 218, "symmetry": "A", "relative_intensity": 0, "raman_active": true, "kinetic_energy": "O 93%", "motion": "turns PO₄ groups"}, {"frequency_cm-1": 220, "symmetry": "A", "relative_intensity": 2, "raman_active": true, "kinetic_energy": "O 79%"}, {"frequency_cm-1": 234, "symmetry": "A", "relative_intensity": 0, "raman_active": true, "kinetic_energy": "O 78%"}, {"frequency_cm-1": 242, "symmetry": "A", "relative_intensity": 2, "raman_active": true, "kinetic_energy": "O 81%"}, {"frequency_cm-1": 251, "symmetry": "A", "relative_intensity": 1, "raman_active": true, "kinetic_energy": "O 87%", "motion": "turns PO₄ groups"}, {"frequency_cm-1": 256, "symmetry": "A", "relative_intensity": 0, "raman_active": true, "kinetic_energy": "O 67%, V 21%"}, {"frequency_cm-1": 262, "symmetry": "A", "relative_intensity": 7, "raman_active": true, "kinetic_energy": "O 73%"}, {"frequency_cm-1": 271, "symmetry": "A", "relative_intensity": 3, "raman_active": true, "kinetic_energy": "O 73%, V 16%"}, {"frequency_cm-1": 275, "symmetry": "A", "relative_intensity": 1, "raman_active": true, "kinetic_energy": "O 80%"}, {"frequency_cm-1": 282, "symmetry": "A", "relative_intensity": 14, "raman_active": true, "kinetic_energy": "O 80%"}, {"frequency_cm-1": 288, "symmetry": "A", "relative_intensity": 24, "raman_active": true, "kinetic_energy": "O 71%, V 18%"}, {"frequency_cm-1": 292, "symmetry": "A", "relative_intensity": 19, "raman_active": true, "kinetic_energy": "O 73%"}, {"frequency_cm-1": 294, "symmetry": "A", "relative_intensity": 4, "raman_active": true, "kinetic_energy": "O 82%"}, {"frequency_cm-1": 301, "symmetry": "A", "relative_intensity": 35, "raman_active": true, "kinetic_energy": "O 78%"}, {"frequency_cm-1": 310, "symmetry": "A", "relative_intensity": 21, "raman_active": true, "kinetic_energy": "O 81%"}, {"frequency_cm-1": 311, "symmetry": "A", "relative_intensity": 1, "raman_active": true, "kinetic_energy": "O 75%"}, {"frequency_cm-1": 318, "symmetry": "A", "relative_intensity": 3, "raman_active": true, "kinetic_energy": "O 75%, V 20%"}, {"frequency_cm-1": 329, "symmetry": "A", "relative_intensity": 23, "raman_active": true, "kinetic_energy": "O 65%, V 27%"}, {"frequency_cm-1": 334, "symmetry": "A", "relative_intensity": 20, "raman_active": true, "kinetic_energy": "O 61%, V 34%"}, {"frequency_cm-1": 339, "symmetry": "A", "relative_intensity": 11, "raman_active": true, "kinetic_energy": "O 61%, V 30%"}, {"frequency_cm-1": 342, "symmetry": "A", "relative_intensity": 40, "raman_active": true, "kinetic_energy": "O 61%, V 34%"}, {"frequency_cm-1": 351, "symmetry": "A", "relative_intensity": 48, "raman_active": true, "kinetic_energy": "O 71%, V 23%"}, {"frequency_cm-1": 354, "symmetry": "A", "relative_intensity": 52, "raman_active": true, "kinetic_energy": "O 68%, V 28%"}, {"frequency_cm-1": 364, "symmetry": "A", "relative_intensity": 1, "raman_active": true, "kinetic_energy": "O 80%"}, {"frequency_cm-1": 365, "symmetry": "A", "relative_intensity": 4, "raman_active": true, "kinetic_energy": "O 72%, V 20%"}, {"frequency_cm-1": 370, "symmetry": "A", "relative_intensity": 3, "raman_active": true, "kinetic_energy": "O 82%"}, {"frequency_cm-1": 379, "symmetry": "A", "relative_intensity": 4, "raman_active": true, "kinetic_energy": "O 91%", "motion": "bends PO₄ groups"}, {"frequency_cm-1": 385, "symmetry": "A", "relative_intensity": 2, "raman_active": true, "kinetic_energy": "O 84%"}, {"frequency_cm-1": 411, "symmetry": "A", "relative_intensity": 0, "raman_active": true, "kinetic_energy": "O 92%", "motion": "bends PO₄ groups"}, {"frequency_cm-1": 416, "symmetry": "A", "relative_intensity": 3, "raman_active": true, "kinetic_energy": "O 89%", "motion": "bends PO₄ groups"}, {"frequency_cm-1": 419, "symmetry": "A", "relative_intensity": 3, "raman_active": true, "kinetic_energy": "O 93%", "motion": "bends PO₄ groups"}, {"frequency_cm-1": 422, "symmetry": "A", "relative_intensity": 0, "raman_active": true, "kinetic_energy": "O 89%", "motion": "bends PO₄ groups"}, {"frequency_cm-1": 430, "symmetry": "A", "relative_intensity": 0, "raman_active": true, "kinetic_energy": "O 96%", "motion": "bends PO₄ groups"}, {"frequency_cm-1": 445, "symmetry": "A", "relative_intensity": 3, "raman_active": true, "kinetic_energy": "O 94%", "motion": "bends PO₄ groups"}, {"frequency_cm-1": 451, "symmetry": "A", "relative_intensity": 0, "raman_active": true, "kinetic_energy": "O 88%", "motion": "bends PO₄ groups"}, {"frequency_cm-1": 454, "symmetry": "A", "relative_intensity": 0, "raman_active": true, "kinetic_energy": "O 90%", "motion": "bends PO₄ groups"}, {"frequency_cm-1": 457, "symmetry": "A", "relative_intensity": 2, "raman_active": true, "kinetic_energy": "O 89%", "motion": "bends PO₄ groups"}, {"frequency_cm-1": 474, "symmetry": "A", "relative_intensity": 1, "raman_active": true, "kinetic_energy": "O 67%, V 26%", "motion": "bends PO₄ groups"}, {"frequency_cm-1": 525, "symmetry": "A", "relative_intensity": 0, "raman_active": true, "kinetic_energy": "O 56%, P 42%", "motion": "bends PO₄ groups"}, {"frequency_cm-1": 531, "symmetry": "A", "relative_intensity": 1, "raman_active": true, "kinetic_energy": "O 56%, P 42%", "motion": "bends PO₄ groups"}, {"frequency_cm-1": 542, "symmetry": "A", "relative_intensity": 1, "raman_active": true, "kinetic_energy": "O 51%, P 46%", "motion": "bends PO₄ groups"}, {"frequency_cm-1": 545, "symmetry": "A", "relative_intensity": 2, "raman_active": true, "kinetic_energy": "O 51%, P 44%", "motion": "bends PO₄ groups"}, {"frequency_cm-1": 548, "symmetry": "A", "relative_intensity": 0, "raman_active": true, "kinetic_energy": "O 52%, P 43%", "motion": "bends PO₄ groups"}, {"frequency_cm-1": 559, "symmetry": "A", "relative_intensity": 1, "raman_active": true, "kinetic_energy": "O 55%, P 40%", "motion": "bends PO₄ groups"}, {"frequency_cm-1": 573, "symmetry": "A", "relative_intensity": 3, "raman_active": true, "kinetic_energy": "O 55%, P 34%", "motion": "bends PO₄ groups"}, {"frequency_cm-1": 576, "symmetry": "A", "relative_intensity": 0, "raman_active": true, "kinetic_energy": "O 52%, P 41%", "motion": "bends PO₄ groups"}, {"frequency_cm-1": 583, "symmetry": "A", "relative_intensity": 3, "raman_active": true, "kinetic_energy": "O 53%, P 33%", "motion": "bends PO₄ groups"}, {"frequency_cm-1": 584, "symmetry": "A", "relative_intensity": 3, "raman_active": true, "kinetic_energy": "O 56%, P 32%", "motion": "bends PO₄ groups"}, {"frequency_cm-1": 595, "symmetry": "A", "relative_intensity": 0, "raman_active": true, "kinetic_energy": "O 57%, P 30%", "motion": "bends PO₄ groups"}, {"frequency_cm-1": 601, "symmetry": "A", "relative_intensity": 0, "raman_active": true, "kinetic_energy": "O 54%, P 32%", "motion": "bends PO₄ groups"}, {"frequency_cm-1": 622, "symmetry": "A", "relative_intensity": 8, "raman_active": true, "kinetic_energy": "O 57%, P 40%", "motion": "bends PO₄ groups"}, {"frequency_cm-1": 625, "symmetry": "A", "relative_intensity": 7, "raman_active": true, "kinetic_energy": "O 54%, P 43%", "motion": "bends PO₄ groups"}, {"frequency_cm-1": 628, "symmetry": "A", "relative_intensity": 3, "raman_active": true, "kinetic_energy": "O 54%, P 41%", "motion": "bends PO₄ groups"}, {"frequency_cm-1": 654, "symmetry": "A", "relative_intensity": 2, "raman_active": true, "kinetic_energy": "O 57%, P 33%", "motion": "bends PO₄ groups"}, {"frequency_cm-1": 660, "symmetry": "A", "relative_intensity": 2, "raman_active": true, "kinetic_energy": "O 58%, P 32%", "motion": "bends PO₄ groups"}, {"frequency_cm-1": 671, "symmetry": "A", "relative_intensity": 1, "raman_active": true, "kinetic_energy": "O 57%, P 31%", "motion": "bends PO₄ groups"}, {"frequency_cm-1": 860, "symmetry": "A", "relative_intensity": 99, "raman_active": true, "kinetic_energy": "O 76%, P 23%", "motion": "stretches P–O antisymmetrically"}, {"frequency_cm-1": 862, "symmetry": "A", "relative_intensity": 84, "raman_active": true, "kinetic_energy": "O 75%, P 24%", "motion": "stretches P–O antisymmetrically"}, {"frequency_cm-1": 876, "symmetry": "A", "relative_intensity": 100, "raman_active": true, "kinetic_energy": "O 74%, P 26%", "motion": "stretches P–O antisymmetrically"}, {"frequency_cm-1": 900, "symmetry": "A", "relative_intensity": 2, "raman_active": true, "kinetic_energy": "O 79%, P 21%", "motion": "stretches P–O antisymmetrically"}, {"frequency_cm-1": 903, "symmetry": "A", "relative_intensity": 35, "raman_active": true, "kinetic_energy": "O 74%, P 25%", "motion": "stretches P–O antisymmetrically"}, {"frequency_cm-1": 965, "symmetry": "A", "relative_intensity": 33, "raman_active": true, "kinetic_energy": "O 64%, P 35%", "motion": "stretches P–O antisymmetrically"}, {"frequency_cm-1": 988, "symmetry": "A", "relative_intensity": 13, "raman_active": true, "kinetic_energy": "O 66%, P 33%", "motion": "stretches P–O antisymmetrically"}, {"frequency_cm-1": 1008, "symmetry": "A", "relative_intensity": 95, "raman_active": true, "kinetic_energy": "O 61%, P 38%", "motion": "stretches P–O antisymmetrically"}, {"frequency_cm-1": 1010, "symmetry": "A", "relative_intensity": 21, "raman_active": true, "kinetic_energy": "O 69%, P 30%", "motion": "stretches P–O antisymmetrically"}, {"frequency_cm-1": 1016, "symmetry": "A", "relative_intensity": 46, "raman_active": true, "kinetic_energy": "O 67%, P 32%", "motion": "stretches P–O antisymmetrically"}, {"frequency_cm-1": 1043, "symmetry": "A", "relative_intensity": 47, "raman_active": true, "kinetic_energy": "O 75%, P 24%", "motion": "stretches P–O"}, {"frequency_cm-1": 1065, "symmetry": "A", "relative_intensity": 31, "raman_active": true, "kinetic_energy": "O 76%, P 23%", "motion": "stretches P–O"}, {"frequency_cm-1": 1073, "symmetry": "A", "relative_intensity": 14, "raman_active": true, "kinetic_energy": "O 74%, P 25%", "motion": "stretches P–O"}, {"frequency_cm-1": 1078, "symmetry": "A", "relative_intensity": 24, "raman_active": true, "kinetic_energy": "O 87%", "motion": "stretches P–O"}, {"frequency_cm-1": 1088, "symmetry": "A", "relative_intensity": 39, "raman_active": true, "kinetic_energy": "O 78%, P 21%", "motion": "stretches P–O"}, {"frequency_cm-1": 1091, "symmetry": "A", "relative_intensity": 18, "raman_active": true, "kinetic_energy": "O 86%", "motion": "stretches P–O"}, {"frequency_cm-1": 1095, "symmetry": "A", "relative_intensity": 13, "raman_active": true, "kinetic_energy": "O 80%, P 20%", "motion": "stretches P–O"}, {"frequency_cm-1": 1111, "symmetry": "A", "relative_intensity": 17, "raman_active": true, "kinetic_energy": "O 90%", "motion": "stretches P–O"}, {"frequency_cm-1": 1112, "symmetry": "A", "relative_intensity": 17, "raman_active": true, "kinetic_energy": "O 77%, P 23%", "motion": "stretches P–O"}, {"frequency_cm-1": 1120, "symmetry": "A", "relative_intensity": 12, "raman_active": true, "kinetic_energy": "O 79%, P 21%", "motion": "stretches P–O"}, {"frequency_cm-1": 1129, "symmetry": "A", "relative_intensity": 17, "raman_active": true, "kinetic_energy": "O 68%, P 32%", "motion": "stretches P–O antisymmetrically"}, {"frequency_cm-1": 1171, "symmetry": "A", "relative_intensity": 0, "raman_active": true, "kinetic_energy": "O 76%, P 24%", "motion": "stretches P–O antisymmetrically"}, {"frequency_cm-1": 1224, "symmetry": "A", "relative_intensity": 4, "raman_active": true, "kinetic_energy": "O 66%, P 34%", "motion": "stretches P–O antisymmetrically"}, {"frequency_cm-1": 1255, "symmetry": "A", "relative_intensity": 3, "raman_active": true, "kinetic_energy": "O 66%, P 34%", "motion": "stretches P–O antisymmetrically"}]}, "structure": {"cell": {"a": 8.383, "b": 8.405, "c": 8.706, "alpha": 90.58, "beta": 118.34, "gamma": 119.71}, "sites": [["V", "1a", 0, 0, 0], ["V", "1a", 0.0002, 0.4972, 0.5109], ["V", "1a", 0.5724, 0.28, 0.8621], ["W", "1a", 0.567, 0.7779, 0.3551], ["P", "1a", 0.0553, 0.3837, 0.1762], ["P", "1a", 0.0745, 0.1786, 0.691], ["P", "1a", 0.5014, 0.8866, 0.6927], ["P", "1a", 0.5037, 0.1099, 0.1779], ["P", "1a", 0.7863, 0.6042, 0.6864], ["P", "1a", 0.7931, 0.669, 0.1845], ["O", "1a", 0.0403, 0.1968, 0.1594], ["O", "1a", 0.0422, 0.1622, 0.8493], ["O", "1a", 0.0665, 0.4393, 0.35], ["O", "1a", 0.105, 0.3639, 0.6552], ["O", "1a", 0.26, 0.1659, 0.7202], ["O", "1a", 0.2818, 0.5495, 0.2097], ["O", "1a", 0.2929, 0.7285, 0.6717], ["O", "1a", 0.296, 0.0961, 0.1346], ["O", "1a", 0.4697, 0.9144, 0.2101], ["O", "1a", 0.4931, 0.8403, 0.5139], ["O", "1a", 0.5308, 0.0825, 0.7154], ["O", "1a", 0.534, 0.1202, 0.02], ["O", "1a", 0.6167, 0.446, 0.7135], ["O", "1a", 0.6269, 0.4756, 0.0274], ["O", "1a", 0.6432, 0.7212, 0.2014], ["O", "1a", 0.6523, 0.634, 0.5023], ["O", "1a", 0.6971, 0.8971, 0.8531], ["O", "1a", 0.699, 0.2684, 0.3568], ["O", "1a", 0.8569, 0.0033, 0.5124], ["O", "1a", 0.8855, 0.3908, 0.0074], ["O", "1a", 0.917, 0.5434, 0.6575], ["O", "1a", 0.9239, 0.6537, 0.369], ["O", "1a", 0.941, 0.8303, 0.1441], ["O", "1a", 0.948, 0.7963, 0.8371]], "relaxed_in": "r²SCAN+U (U = 1 eV on V and 3 eV on W)", "starting_structure": "a calculated one from the Materials Project"}, "ground_state": {"method": "r²SCAN+U", "program": "dft", "energy_above_hull_meV_per_atom": 1, "magnetic_order": "ferromagnetic", "kind_of_order_is_decided_in_this_method": false}, "notes_on_the_results": {"notes": ["The second strongest line, at 860 cm⁻¹, is 99% as strong as the strongest, so a small error could make them change places.", "The Born charges, as means over directions and each element's atoms, are 6.00 for V, 8.10 for W, 5.08 for P and −2.36 for O. A line's dipole needn't follow from the mean Born charges, since their principal values run from 3.33 to 6.55 for P and from −5.79 to −0.84 for O.", "The remaining notes are on the crystal's structure and ground state.", "The crystal's relaxation began in space group R3 with 34 atoms in the primitive cell, and didn't keep that symmetry."]}, "run_times": {"this_property": ["r²SCAN+U finite-difference Γ-point phonons with their ground state (34 atoms, 60 k-points, spin-polarised): 2.6 h on 16 vCPUs (AMD EPYC).", "r²SCAN+U single point with Berry-phase polarisation, 205 runs (34 atoms, 5×5×5 k-mesh, spin-polarised): 59 s to 15 min each on 16 vCPUs, summing to 11 h.", "HSE06 single point (34 atoms, 3×3×3 k-mesh, spin-polarised): 52 min on 16 vCPUs (Intel Xeon).", "HSE06 DFPT permittivity and Born charges with their ground state (34 atoms, 3×3×3 k-mesh, further k-points of its own for the field's response, spin-polarised): 45 min on 32 vCPUs (Intel Xeon).", "Together these used 257 vCPU-hours."]}}